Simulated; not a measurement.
{"formula": "Zn2TeF8", "space_group": "C2/m", "property": "spin–orbit splittings at the band edges", "method": {"name": "r²SCAN with spin–orbit coupling", "program": "dft", "known_error": "In our tests on 11 semiconductors with no atom heavier than tellurium, r²SCAN's split-off energies were typically 5% under the measured ones (in Carrier and Wei, arXiv:cond-mat/0403409), while its gaps are usually too narrow, and its spin splittings have had only one test against measurement (Sakano et al., arXiv:1205.3005)."}, "notes": ["The bands, and so the gap, were made self-consistent with spin–orbit coupling, with no atom moved.", "The crystal has an inversion, which with time reversal keeps every level twofold, so no band's spins are split.", "Coordinates of k are in the reciprocal axes of the conventional cell.", "The remaining notes are on the crystal's structure and ground state.", "The gap of a halide in r²SCAN is typically 25 to 35% too narrow, by our tests."], "values": {"r²SCAN_gap_without_the_coupling_eV": 2.91, "r²SCAN_gap_with_the_coupling_eV": 2.84, "valence_top_at": "zone-boundary point k = (1, 0, −0.5)", "conduction_bottom_at": "zone-boundary point k = (0, 0, 0.5)", "valence_spin_splitting_meV": 0, "valence_spin_splitting_coefficient_α_eV_Å": 0, "conduction_spin_splitting_meV": 0, "conduction_spin_splitting_coefficient_α_eV_Å": 0}, "structure": {"cell": {"a": 9.653, "b": 7.119, "c": 4.197, "beta": 91.54}, "sites": [["Zn", "4i", 0.3835, 0, 0.7388], ["Te", "2a", 0, 0, 0], ["F", "4i", 0.1802, 0, 0.739], ["F", "4i", 0.4073, 0, 0.2459], ["F", "8j", 0.1016, 0.215, 0.2476]], "relaxed_in": "r²SCAN", "starting_structure": "a calculated one from the Alexandria database"}, "ground_state": {"method": "r²SCAN", "program": "dft", "energy_above_hull_meV_per_atom": 130, "magnetic_order": "none"}, "notes_on_the_results": {"notes": ["Without the coupling, neither edge is a threefold level that lies clear of the other bands, so no split-off energy is given."]}, "run_times": {"this_property": ["r²SCAN+SOC single point with band energies (11 atoms, 72 k-points, with a search for the band edges over many further k-points): 9 s on 16 vCPUs (AMD EPYC)."]}}